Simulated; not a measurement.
{"formula": "Cs2Hg3CdF12", "space_group": "R-3m", "property": "band gap", "method": {"name": "HSE06, without phonons or spin–orbit coupling", "program": "dft", "known_error": "In our tests HSE06 left no gap in two magnets that are measured to have one of about 1 eV or more."}, "notes": ["The calculation keeps the crystal's symmetry, so it could miss a gap that needs orbitals or charges to order, or atoms to pair.", "The remaining notes are on the crystal's structure and ground state.", "Without a U, r²SCAN can turn an insulating oxide or halide with moments into a metal.", "r²SCAN can give a metal moments that are too large, or that the real one lacks, and can choose the wrong order."], "caution": "The crystal's structure or ground state is in some doubt; see the notes after the results.", "structure": {"cell": {"a": 8.209, "c": 19.265}, "sites": [["Cs", "6c", 0, 0, 0.3438], ["Hg", "9d", 0.5, 0, 0.5], ["Cd", "3a", 0, 0, 0], ["F", "18h", 0.1258, 0.8742, 0.1983], ["F", "18h", 0.1331, 0.8669, 0.9424]], "relaxed_in": "r²SCAN", "starting_structure": "a calculated one from the Alexandria database"}, "values": {"band_gap_eV": 0.0, "sizes_of_the_largest_moments_within_atomic_spheres_μB": {"Hg": 0.21, "F": 0.14}}, "ground_state": {"method": "r²SCAN", "program": "dft", "energy_above_hull_meV_per_atom": 59, "band_gap_eV": 0.0, "band_gap_with_spin_orbit_eV": 0.0, "magnetic_order": "antiferromagnetic", "kind_of_order_is_decided_in_this_method": false}, "notes_on_the_results": {"notes": ["The remaining notes are on the crystal's structure and ground state.", "The magnetic order is undecided, since the lowest states are too close to rank with confidence.", "The ground state's Fermi level lies about 0.5 eV below a gap of about 2.4 eV, with 4 holes between them for every 36 atoms."]}, "run_times": {"this_property": ["HSE06 single point with band energies (36 atoms, 16 k-points, bands at 5 k-points, spin-polarised): 3.0 min on 32 vCPUs (Intel Xeon)."]}}